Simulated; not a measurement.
{"title": "A matched pair for the selective deposition of HfO₂: HfCl₄, with aniline as the inhibitor, on NiAl(110) and on SiO₂", "precursor": "HfCl₄ [hafnium tetrachloride]", "inhibitor": "aniline", "series": ["Selective deposition: HfCl₄ [hafnium tetrachloride], after aniline, on two surfaces. The first is each member in turn, and the second is amorphous SiO₂ with 4.1 OH per nm²"], "method": "Plane-wave PAW DFT, on periodic slabs. Learned potentials quenched any glass and proposed the poses and paths, and r²SCAN+rVV10 refined the lowest, so it gives the structures, bond lengths and charges. The other functionals' energies are single points on those structures, with hybrids only where the slab has a gap. A lower pose or path may exist, and only a few sorts of first reaction were searched. On a layer those were up to three sorts at what is left of the surface, and one attack on the inhibitor.", "known_errors": "Such calculations failed our test of whether they predict a measured selectivity. A kinetic rule, which we fixed beforehand, turned their energies into a call of growth on one surface, on the other, or with no selectivity. It was right for 22 of 50 published cases (44%), where always saying “no selectivity” is right for 25. Of the 25 selective cases it got 6 and had 3 backwards, and it called 9 of the other 25 selective. Where all the functionals agreed it was right for 19 of 38. On 24 further cases it got 11, as does that same guess. This tests the slabs, the energies and that rule together, and says nothing of any one energy's accuracy. The simpler comparisons of rates that are given here weren't tested themselves, and neither they nor the methods' agreement should be read as a forecast of whether or where a film grows. Each surface is one small, ideal patch, which is taken to stay as it is. A rate is that of the most reactive site that was found, however scarce, so a face with few such sites can seem as reactive as one with many. Steps, grain boundaries, dirt, later reactions, the precursor's decomposition in the gas and the growth of nuclei are left out, so a ratio of first steps' rates isn't a film's selectivity. This method's transition states missed our check against measurements: r²SCAN+rVV10 put 18 of 19, mostly of small molecules on silicon and metals, lower against the gas than experiments do, and was off by 0.38 eV on average (76% of their mean size, or 3.7 decades in a rate at 250 °C), and rev-vdW-DF2 by 0.30 eV (59%). A second check judged r²SCAN+rVV10's mean errors by pass marks that we fixed beforehand. Its measurements are mostly of small molecules, and its desorptions mostly of weakly bound ones, near 200 K. The 55 free-energy barriers to desorption from metals were 22% off, mostly too high, which passes, but is no better than guessing one value for all (rev-vdW-DF2 was 30% off, mostly too low, and misses). Without Au and Ag r²SCAN+rVV10's error is 32%, which would miss. The 31 on bare oxides and graphite were 18% off, which passes (rev-vdW-DF2 was 29% off, and misses). The 20 prefactors of desorption were 1.5 decades off, mostly too high, which only just passes, but is no better than guessing one value for all. The 16 free-energy barriers to a first reaction on metals were 26% off, mostly too low, which misses (rev-vdW-DF2 was 26% off, mostly too low, and misses). The 14 free-energy barriers to a layer's decomposition on metals were 51% off, mostly too high, which misses, and is no better than guessing one value for all (rev-vdW-DF2 was 50% off, and misses). The worst was four times too high, in a perfect layer that left its fragments no free site, and 3 more layers gave no value. The 10 chances that a precursor reacts at a collision were 4.2 decades off, too high in 8, which misses, and is no better than guessing one value for all (rev-vdW-DF2 was 4.0 decades off, too high in 8, and misses). About half of those references are our estimates from the dose that saturates a face, whereas the calculation is for its best site. The 12 chances that H₂ or CH₄ reacts at a collision with a metal were 1.6 decades off, too high in 12, which passes (rev-vdW-DF2 was 1.0 decades off, too high in 10, and passes). The 43 full layers' densities were 27% off, which misses. On metals the outcome was right for 42 of 43 molecules that react on heating, and 18 of 27 that leave whole, which misses. Another 5 of its slowest cases hadn't ended. No rate was checked for a precursor of Mo, Ru or Hf, on a native oxide, or for any precursor on a layer. The SiO₂ slab isn't in its lowest form. The values here count from the slab as it was prepared, unless they say otherwise.", "definitions": "Energies are electronic ones, in eV, with no zero-point term. A binding energy, a top and a reaction energy count from the surface and the molecule apart, and are negative where they lie lower. A reaction's top is its highest saddle, or what stands in for one, and its products may lie higher still. Its barrier is that top above the whole molecule's bound state, as it's given. No barrier was searched between that state and the gas or a path's start, so the desorption barrier is taken as the binding's size. A reaction's values are those of the site where its path was followed, and its product may lie lower at another. A table of the fastest reaction's rates takes each method's own fastest at each temperature. But on a layer each reaction's way in from the gas was followed too, and gives the top where it's the harder step. A star marks what is bound to the surface, and ·H a molecule or ligand that has taken up a hydrogen.", "rates": {"about": "Rates are by transition-state theory, from each named method's energies on r²SCAN+rVV10's structures, with a value for each temperature. The spread is the range of the methods' logarithms. rev-vdW-DF2 and optB88-vdW are close kin, so their agreement shows little. Gases are ideal, with their translation, rigid rotation, symmetry number and spin. Calculated vibrations are r²SCAN+rVV10's harmonic ones, of the whole molecule and of the surface's light atoms that it engages. A small imaginary one counts as real, and any under 50 cm⁻¹ is raised to that. Vibrations from the clean face are r²SCAN+rVV10's harmonic ones for the same sort of state without the inhibitor, so they leave out any entropy that crowding takes. Estimated vibrations come from a rule of ours, which turns a gas's rigid motions into soft vibrations and is fitted to calculated ones, so their prefactors are only typical ones. On 919 calculated states, most of them outside that fit, it misses the free energy's thermal part by 12% on average (about 13-fold in a rate at 280 °C), and by far more with bulky ligands, so it's shifted to match a like calculated state where there is one. Every site is taken to cover 0.2 nm², to match the calculated one, to ignore its neighbours and to trap each molecule that strikes it while it's empty. Desorption follows from that by detailed balance. “At once” marks a constant over kT/h, about 10¹³ s⁻¹, where this theory fails and no spread is given. A reaction's rate is how fast an unreacted site is converted for good, if that were its only reaction. A product can fall back until its by-product leaves, or until a further step uses it up, which is assumed to take a second. Only the time that a site spends unreacted is counted, so a rate can exceed that step's. An H atom that splits off an arriving molecule on a metal is assumed not to return. The rate includes the wait for a molecule, so it can't exceed the collisions, and methods that all reach that limit may still differ on the barrier. Tunnelling, other conformers and a weakly bound molecule's free gliding are left out, so the spread isn't the whole error. These are single steps on an ideal face, and not rates of growth.", "celsius": [150, 250, 350], "pressures_Pa": {"precursor": 10, "inhibitor": 100}}, "surfaces": {"NiAl(110)": {"is": "bare NiAl(110)", "work_function_eV": {"r²SCAN+rVV10": 4.87}}, "SiO₂": {"is": "amorphous SiO₂ with 4.1 OH per nm²", "note": "This is one patch of 1.5 nm² of one glass, whose sites differ from each other and from other patches'. It has strained small rings, and hollows about 5 Å deep.", "slab's_band_edges_from_the_vacuum_eV": {"r²SCAN+rVV10": {"highest_filled": -8.15, "lowest_empty": -1.93}, "HSE06-D3(BJ)": {"highest_filled": -9.09, "lowest_empty": -1.75}}}}, "precursor_on_the_clean_surfaces": {"NiAl(110)": {"cell": "0.92 nm², 64 atoms before the gas, 3×3 k-points and 510 eV", "whole_molecule": {"held_by": "1 bond between its Hf and the face's Ni, 4 bonds between its Cl and the face's Al and 4 bonds between its Hf and the face's Al", "shortest_distances_Å": {"its Hf to the face's Ni": 2.38, "its Cl to the face's Al": 2.58, "its Hf to the face's Al": 3.25}, "its_most_stretched_bond": "Hf–Cl, by 7%", "bader_charge_of_the_bound_molecule_e": -0.82, "binding_energy_eV": {"r²SCAN+rVV10": -1.55, "rev-vdW-DF2": -1.38, "optB88-vdW": -1.43, "spread": "0.17 eV (11%)"}, "vibrations": "calculated", "desorption": {"log10_prefactor_per_second_at_250_C": 16.8, "log10_rate_constant_per_second": {"r²SCAN+rVV10": [-0.5, 2.9, 5.1], "rev-vdW-DF2": [1.6, 4.5, 6.5], "optB88-vdW": [0.9, 4.0, 6.0], "spread": [2.1, 1.6, 1.4]}}}, "fastest_reaction_by_r²SCAN+rVV10_at_250_C": {"equation": "HfCl₄ → HfCl₃* + Cl*", "doubts": ["Some of these results are doubtful; see the notes after them."], "sort": "scission of its Hf–Cl bond", "lengths_at_its_top_Å": {"Hf–Cl, parting": 3.21}, "bader_charge_of_the_gas's_atoms_at_its_end_e": -0.49, "reaction_energy_eV": {"r²SCAN+rVV10": -1.28, "rev-vdW-DF2": -1.0, "optB88-vdW": -1.02, "spread": "0.28 eV (22%)"}, "vibrations": "calculated", "log10_prefactor_per_second_at_250_C": 12.8, "notes_on_the_results": {"doubts": ["By r²SCAN+rVV10 at 250 °C its product mostly falls back, so its rate rests on the assumed further step, and would be higher if that is quicker, as when its parts move apart on the metal or one of them desorbs."]}}}, "SiO₂": {"cell": "1.45 nm², 101 atoms before the gas, 1×1 k-points and 540 eV", "whole_molecule": {"held_by": "2 bonds between its Hf and the face's O and 2 hydrogen bonds between its Cl and the face's H", "shortest_distances_Å": {"its Hf to the face's O": 2.32, "its Cl to the face's H": 2.36}, "its_most_stretched_bond": "Hf–Cl, by 6%", "bader_charge_of_the_bound_molecule_e": -0.04, "binding_energy_eV": {"r²SCAN+rVV10": -1.32, "rev-vdW-DF2": -1.03, "optB88-vdW": -1.28, "HSE06-D3(BJ)": -1.36, "ωB97M-V": -1.44, "spread": "0.41 eV (31%)"}, "vibrations": "calculated", "desorption": {"log10_prefactor_per_second_at_250_C": 17.4, "log10_rate_constant_per_second": {"r²SCAN+rVV10": [3.0, 5.7, 7.6], "rev-vdW-DF2": [6.4, 8.5, 9.9], "optB88-vdW": [3.5, 6.2, 8.0], "HSE06-D3(BJ)": [2.5, 5.4, 7.3], "ωB97M-V": [1.6, 4.6, 6.7], "spread": [4.8, 3.9, 3.2]}}}, "fastest_reaction_by_r²SCAN+rVV10_at_250_C": {"equation": "O–H* + HfCl₄ → O–HfCl₃* + HCl", "sort": "exchange of its Cl with the face's O–H", "lengths_at_its_top_Å": {"O–H, parting": 1.39, "H–Cl, forming": 1.43, "Hf–O, forming": 2.1}, "reaction_energy_with_the_by_product_in_the_gas_eV": {"r²SCAN+rVV10": -0.56, "rev-vdW-DF2": -0.43, "optB88-vdW": -0.59, "HSE06-D3(BJ)": -0.66, "ωB97M-V": -0.67, "spread": "0.24 eV (43%)"}, "desorption_barrier_of_the_by_product_eV": {"r²SCAN+rVV10": 0.5, "rev-vdW-DF2": 0.4, "optB88-vdW": 0.49, "HSE06-D3(BJ)": 0.43, "ωB97M-V": 0.49, "spread": "0.10 eV (20%)"}, "vibrations": "calculated", "log10_prefactor_per_second_at_250_C": 12.5}}}, "inhibitor_on_the_clean_surfaces": {"NiAl(110)": {"cell": "0.92 nm², 64 atoms before the gas, 3×3 k-points and 510 eV", "whole_molecule": {"held_by": "1 bond between its N and the face's Al", "shortest_distances_Å": {"its N to the face's Al": 2.16}, "its_most_stretched_bond": "N–C, by 3%", "bader_charge_of_the_bound_molecule_e": -0.07, "binding_energy_eV": {"r²SCAN+rVV10": -1.1, "rev-vdW-DF2": -0.98, "optB88-vdW": -1.07, "spread": "0.12 eV (11%)"}, "vibrations": "calculated", "desorption": {"log10_prefactor_per_second_at_250_C": 17.5, "log10_rate_constant_per_second": {"r²SCAN+rVV10": [5.8, 8.1, 9.6], "rev-vdW-DF2": [7.2, 9.2, 10.5], "optB88-vdW": [6.1, 8.3, 9.8], "spread": [1.4, 1.1, 0.9]}}}, "fastest_reaction_by_r²SCAN+rVV10_at_250_C": {"equation": "aniline → NHPh* + H*, by N–H scission", "doubts": ["Some of these results are doubtful; see the notes after them."], "sort": "scission of its N–H bond", "lengths_at_its_top_Å": {"N–H, parting": 1.52}, "bader_charge_of_the_gas's_atoms_at_its_end_e": -1.18, "reaction_energy_eV": {"r²SCAN+rVV10": -0.97, "rev-vdW-DF2": -0.75, "optB88-vdW": -0.8, "spread": "0.22 eV (23%)"}, "vibrations": "calculated", "log10_prefactor_per_second_at_250_C": 13.1, "notes_on_the_results": {"doubts": ["By r²SCAN+rVV10 at 250 °C its H could return within a second, so its rate holds only if that H is carried off."]}}, "other_reactions": [{"equation": "aniline → C₆H₆N* + H*, by C–H scission", "r²SCAN+rVV10": {"reaction_energy_eV": -0.73}}]}, "SiO₂": {"cell": "1.45 nm², 101 atoms before the gas, 1×1 k-points and 540 eV", "whole_molecule": {"held_by": "1 hydrogen bond between its N and the face's H", "shortest_distances_Å": {"its N to the face's H": 1.73}, "bader_charge_of_the_bound_molecule_e": 0.11, "binding_energy_eV": {"r²SCAN+rVV10": -1.13, "rev-vdW-DF2": -1.03, "optB88-vdW": -1.3, "HSE06-D3(BJ)": -1.16, "ωB97M-V": -1.17, "spread": "0.27 eV (24%)"}, "vibrations": "calculated", "desorption": {"log10_prefactor_per_second_at_250_C": 17.4, "log10_rate_constant_per_second": {"r²SCAN+rVV10": [5.1, 7.5, 9.0], "rev-vdW-DF2": [6.3, 8.5, 9.9], "optB88-vdW": [3.1, 5.8, 7.7], "HSE06-D3(BJ)": [4.7, 7.2, 8.8], "ωB97M-V": [4.7, 7.1, 8.7], "spread": [3.2, 2.7, 2.2]}}}, "fastest_reaction_by_r²SCAN+rVV10_at_250_C": {"equation": "OH* + aniline → NHPh* + H₂O", "doubts": ["Some of these results are doubtful; see the notes after them."], "sort": "condensation of its N–H with the face's O–H group", "lengths_at_its_top_Å": {"N–H, parting": 1.34, "O–H, parting": 1.34, "Si–N, forming": 1.85, "H–O, forming": 1.18}, "desorption_barrier_of_the_by_product_eV": {"r²SCAN+rVV10": 0.5, "rev-vdW-DF2": 0.38, "optB88-vdW": 0.46, "HSE06-D3(BJ)": 0.39, "ωB97M-V": 0.47, "spread": "0.12 eV (24%)"}, "vibrations": "calculated", "log10_prefactor_per_second_at_250_C": 11.8, "notes_on_the_results": {"doubts": ["An approximate top stands in for its transition state, so its rate is rough.", "Its top is a saddle that a separate search of ours found, and wasn't converged again here."]}}, "other_reactions": [{"equation": "aniline → NHPh* + H*, by N–H scission, opening one of the face's Si–O bonds", "r²SCAN+rVV10": {"reaction_energy_eV": -0.46}, "notes_on_the_results": {"doubts": ["At 250 °C its product mostly falls back."]}}]}}, "inhibitor_layers": {"NiAl(110)": {"form": "a layer of C₆H₆N from aniline, held by N–Al bonds (aniline → C₆H₆N* + ½ H₂)", "molecules_in_the_cell": 4, "molecules_per_nm2": 4.3, "height_Å": 6.2, "bonds_to_the_face": {"N–Ni": {"for_each_molecule": 0.8, "mean_Å": 2.08}, "N–Al": {"for_each_molecule": 1.0, "mean_Å": 1.93}}, "share_of_the_face_hidden_from_above": 0.98, "widest_opening_from_above_Å": 0.6, "widest_opening_with_one_missing_Å": 2.7, "energy_of_adding_the_first_eV": {"r²SCAN+rVV10": -0.54, "rev-vdW-DF2": -0.46, "optB88-vdW": -0.57, "spread": "0.11 eV (20%)"}}, "SiO₂": {"form": "a layer of C₆H₆N from aniline, held by N–Si bonds, in place of some of the face's OH (aniline + OH* → C₆H₆N* + H₂O)", "molecules_in_the_cell": 5, "molecules_per_nm2": 3.4, "height_Å": 3.9, "bonds_to_the_face": {"N–Si": {"mean_Å": 1.7}}, "hydrogen_bonds": {"the face's O–H to its N": {"for_each_molecule": 0.2, "mean_Å": 1.78}, "its N–H to the face's O": {"for_each_molecule": 0.2, "mean_Å": 2.17}}, "share_of_the_face_hidden_from_above": 0.81, "widest_opening_from_above_Å": 3.2, "widest_opening_with_one_missing_Å": 4.3, "energy_of_adding_the_first_eV": {"r²SCAN+rVV10": 0.11, "rev-vdW-DF2": 0.12, "optB88-vdW": -0.07, "HSE06-D3(BJ)": -0.05, "ωB97M-V": 0.0, "spread": "0.19 eV (173%)"}, "notes_on_the_results": {"doubts": ["By r²SCAN+rVV10 this form wouldn't be taken up in 100 s at 100 Pa and then stay for a second, between 100 and 300 °C, so the layer may not form.", "At 200 °C, with the inhibitor at 100 Pa and what it gives off at 0.1 Pa, this layer's free energy is about 0.4 eV a cell above that of a layer of 1 molecule, by r²SCAN+rVV10 and a lone molecule's thermal terms. So it would fill only with more of the inhibitor, or less of that gas."]}}}, "precursor_on_a_full_layer": {"NiAl(110)": {"cell": "0.92 nm², with 116 atoms in the slab and its layer, 2×2 k-points and a cutoff of 510 eV", "whole_molecule": {"held_by": "no bond or hydrogen bond, going by distances", "shortest_distances_Å": {"its Hf to an inhibitor's C": 3.03}, "height_of_its_Hf_above_the_undisturbed_layer's_highest_heavy_atom_Å": 2.1, "bader_charge_of_the_bound_molecule_e": -0.03, "binding_energy_eV": {"r²SCAN+rVV10": -0.43, "rev-vdW-DF2": -0.31, "optB88-vdW": -0.5, "spread": "0.19 eV (44%)"}, "vibrations": "estimated", "desorption": {"log10_rate_constant_per_second": {"r²SCAN+rVV10": [12.7, "at once", "at once"], "rev-vdW-DF2": ["at once", "at once", "at once"], "optB88-vdW": [11.8, 12.7, "at once"]}}}, "other_reactions": [{"equation": "HfCl₄ → HfCl₃* + Cl*", "doubts": ["Some of these results are doubtful; see the notes after them."], "r²SCAN+rVV10": {"reaction_energy_eV": 0.39}, "notes_on_the_results": {"doubts": ["At 250 °C its product mostly falls back.", "The search moved inhibitors by up to 2.1 Å across the face, and the energies include that. No barrier to those moves was calculated, so the layer may block more than this shows."]}}]}, "SiO₂": "It wasn't calculated, since this layer isn't shown to stay at any of these temperatures, by any of the methods."}, "precursor_on_a_layer_with_one_molecule_missing": {"NiAl(110)": {"cell": "0.92 nm², with 103 atoms in the slab and its layer, 2×2 k-points and a cutoff of 510 eV", "whole_molecule": {"held_by": "bonding of its Hf to an inhibitor's C and hydrogen bonding of its Cl to an inhibitor's H", "shortest_distances_Å": {"its Cl to an inhibitor's H": 2.29, "its Hf to an inhibitor's C": 2.81}, "height_of_its_Hf_above_the_undisturbed_layer's_highest_heavy_atom_Å": 0.1, "bader_charge_of_the_bound_molecule_e": -0.08, "binding_energy_eV": {"r²SCAN+rVV10": -0.64, "rev-vdW-DF2": -0.53, "optB88-vdW": -0.78, "spread": "0.25 eV (39%)"}, "vibrations": "estimated", "desorption": {"log10_prefactor_per_second_at_250_C": 17.1, "log10_rate_constant_per_second": {"r²SCAN+rVV10": [10.3, 11.6, 12.5], "rev-vdW-DF2": [11.6, 12.6, "at once"], "optB88-vdW": [8.6, 10.2, 11.3], "spread": [3.0, 2.4, null]}}}}, "SiO₂": "It wasn't calculated, since this layer isn't shown to stay at any of these temperatures, by any of the methods."}, "comparison": {"about": "These are calculated steps on ideal slabs, and no forecast of whether or where a film grows, even where the methods agree. A rule that we built on such steps called 22 of 50 published cases of selective deposition rightly (44%), where always saying “no selectivity” gets 25. What follows comes from the same states as the rates above. The precursor's uptake is how often an empty site gains it for at least a second. Where the bound molecule stays that long, every collision is assumed to count, less any that a calculated saddle before that state turns back. Otherwise it's the collisions times the chance of its likeliest reaction that leaves its central atom there. It has a range where a product can fall back or carry that atom off, or where the whole molecule, if it ignored its neighbours, would fill most sites but leaves within a second, as the further step that uses that state up takes a second or no time. Where r²SCAN+rVV10 has a by-product leave within that second, its calculated exit is the further step, and gives no range. By our own criterion the inhibitor stays where a lone molecule takes the layer's form within 100 s at 100 Pa, and then can't return to the gas within a second. A form that loses an H to a metal, or an acidic one to a bare metallic nitride's N or a metal's adsorbed O (whose hop to the metal is assumed), stays instead unless it's over 0.2 eV uphill in free energy, with that H adsorbed or gone as H₂ at 0.1 Pa, and always where we lack the H's energy. The layer is then taken to be complete, unless heat removes one of its molecules, or takes one over the top of a scission on a metal (other than a β hydrogen's), within a second, which may only thin it, and the precursor then has no rate. Nor has it where a form that wouldn't last crosses such a top, or loses one of two fragments other than H, sooner than it returns to the gas. Otherwise, where no form stays the surface is taken to be clean, though a few molecules may still break there, and where only another form does, whose layer wasn't calculated, the precursor has no rate. A layer is full by our own cut-off on what a further molecule gains, and a missing molecule's site is as it was before the inhibitor came. Further bonds, cross-links and reactions of a molecule's leftover ligands are left out, and only a few sorts of loss were searched. A form that has given off a by-product is assumed not to return, though on a hydroxylated oxide it might, by taking a neighbouring OH's proton.", "the_inhibitor's_fate": {"NiAl(110)": {"note": "These leave out its decomposition, which has no calculated rate.", "r²SCAN+rVV10": ["stays unless it decomposes", "stays unless it decomposes", "stays only if its by-product can't return"], "rev-vdW-DF2": ["stays unless it decomposes", "stays unless it decomposes", "doesn't stay"], "optB88-vdW": ["stays unless it decomposes", "stays unless it decomposes", "stays unless it decomposes"]}, "SiO₂": {"r²SCAN+rVV10": ["reacts too slowly to stay", "reacts too slowly to stay", "reacts too slowly to stay"], "rev-vdW-DF2": ["reacts too slowly to stay", "reacts too slowly to stay", "reacts too slowly to stay"], "optB88-vdW": ["reacts too slowly to stay", "reacts too slowly to stay", "reacts too slowly to stay"], "HSE06-D3(BJ)": ["reacts too slowly to stay", "reacts too slowly to stay", "reacts too slowly to stay"], "ωB97M-V": ["reacts too slowly to stay", "reacts too slowly to stay", "reacts too slowly to stay"]}}, "log10_of_the_precursor's_uptake_on_NiAl(110)_over_that_on_SiO₂": {"without the inhibitor": {"r²SCAN+rVV10": [0.0, "-5.1 to 0.0", "-6.8 to 0.0"], "rev-vdW-DF2": ["-5.7 to 0.1", "-7.3 to 0.4", "-8.1 to 1.0"], "optB88-vdW": ["-5.5 to 0.0", "-7.6 to 0.0", "-8.9 to 0.1"], "spread": [5.7, 2.5, 2.1]}}, "at_250_C": {"the inhibitor": "By r²SCAN+rVV10, on NiAl(110) the inhibitor stays unless it decomposes, and on SiO₂ it reacts too slowly to stay. On NiAl(110) the layer's form lasts only if the H that it loses is carried off. On NiAl(110) no rate is given for the layer's loss by heat or H₂O. On SiO₂ the inhibitor would react in about 10^4.9 s, so a longer dose or a slightly lower barrier would leave some of it. On SiO₂ the inhibitor's own barrier is rough, as its top is no saddle.", "without the inhibitor": "By r²SCAN+rVV10, on NiAl(110) the precursor is taken up by reacting (HfCl₄ → HfCl₃* + Cl*), at about 10^-1 s⁻¹, or at about 10^4 s⁻¹ if the whole molecule, which fills most sites but leaves within a second, is used up at once. On NiAl(110) that uptake is an empty site's, but most sites hold the whole molecule, and so react at about 10^-2 s⁻¹. On SiO₂ the precursor is taken up by reacting (O–H* + HfCl₄ → O–HfCl₃* + HCl), at about 10^4 s⁻¹. Its calculated uptake is left undecided between the two by all 3 methods."}}, "run_times": {"about": "Measured hours of all the calculations that this pair draws on, most of which other records share. A card is a GPU.", "programs": ["dft", "dft", "PET-MAD-S 1.6.0", "simple-dftd3 1.7"], "r²SCAN+rVV10": {"core_hours": 420.81}, "rev-vdW-DF2": {"core_hours": 64.59}, "optB88-vdW": {"core_hours": 46.95}, "HSE06-D3(BJ)": {"core_hours": 2.75, "card_hours": 0.1}, "ωB97M-V": {"core_hours": 6.97, "card_hours": 0.2}, "searches, and other runs": {"core_hours": 255.18, "card_hours": 0.19}}}